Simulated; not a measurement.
{"material": "amorphous P₂Zr₂O₉ on GaAs", "family": "amorphous insulators on silicon, germanium and other cubic channels", "design": {"channel": "GaAs", "host": "Zr", "guest": "P", "share": 0.5, "nitrogen": 0}, "what": "one periodic stack of amorphous P₂Zr₂O₉ and GaAs(001), with two interfaces", "formula": "Ga48Zr20As40O102P20", "method": "A stack is periodic, with two abrupt interfaces on GaAs(001), and has no native oxide, interlayer, hydrogen or fixed charge. Both of the channel's faces end in Ga. The insulator has just enough extra anions to take the electrons of the faces' cut bonds. The insulator was melted and quenched between the faces by the learned potential PET-MAD, with every mass set to 25 u, under restraints that keep the channel whole, its back bonds free of anions, the anions apart and the film unpolarised. Then r²SCAN relaxed it for up to about eight steps at one k-point, with the channel's inner planes held, and lined up the two sides by the potentials at their atoms. The insulator's edges are medians over 6 cells of the glass alone, which PET-MAD quenched and r²SCAN relaxed. They are from PBE0 with 1/ε∞ of exact exchange, in one snapshot of PET-MAD's zero-point and 300 K vibrations. The channel's edges are HSE06's at r²SCAN's lattice, with the valence edge raised as spin–orbit coupling raises r²SCAN's. The code is our DFT code, but for the channel's lattice and spin–orbit shift and the glass's ε∞, which are VASP's.", "check_against_measurements": {"summary": "This method failed its check, against internal photoemission from one group on 12 channels and photoemission from seven groups on silicon. Between channels, a change in the insulator's conduction edge over the channel's valence edge was 0.68 eV off (root mean square), where 0.5 was allowed and predicting no change gives 0.70. A change of insulator was 0.69 eV off for electrons, against 0.64, and 0.87 for holes, against 0.92. Without silica, both were about twice as far off as predicting no change. Against internal photoemission, the conduction edges of insulators other than silica lay 0.5 eV too low on silicon, on average, and 0.5 eV too high on germanium. Barriers for holes were 0.7 eV too high on average, and Al₂O₃'s and HfO₂'s on silicon 0.9 to 2.3 eV too high. Nine of the alloy channels weren't compared, SiGe among them. The channel's gap, which the barrier for electrons subtracts, is unchecked, as are the density, the permittivity and the bonds.", "properties": {}}, "caveats": ["The potential feels no long-range field, and it sets where the ions near the interface end up, and so the interface's dipole. Melting eight pairs again in r²SCAN moved their mean barriers by up to 0.7 eV, and the standard errors leave that out.", "A stack has a gap if r²SCAN gives it over 0.3 eV at its one k-point. The others are averaged in, and the mean is unsound if they are the majority.", "By our own rule, a cell is partly crystallised if its cations' strongest Bragg peak is over half a perfect crystal's. Glassy ones have 0.15 to 0.4 of it, and some lie between.", "The hybrid's gaps of these glasses can miss those of real films by about 2 eV either way. Silica's is 9.9 eV against a measured 8.9 (Afanas'ev and Stesmans, 2000)."], "this_stack": {"electron_barrier_ev": 3.078, "hole_barrier_ev": 3.306, "r2scan_gap_at_one_k_point_ev": 0.053}, "mean_of_all_stacks": {"electron_barrier_ev": 2.627, "hole_barrier_ev": 3.757, "percent_with_a_gap": 70.0}, "partly_crystallised": false, "strongest_bragg_peak_of_the_cations": 0.263, "mean_atom_of_the_channel_faces": {"bonds_to_insulator_anions": 1.938, "bonds_to_insulator_cations": 0.0, "bonds_along_the_face": 0.0, "share_with_under_four_bonds": 0.188}, "largest_force_left_ev_angstrom": 0.321, "quench_ps": 13.8, "structure_from_learned_potential": {"lattice_angstrom": [[11.336, 0.0, 0.0], [0.0, 11.336, 0.0], [0.0, 0.0, 33.11]], "sites_fractional": [["Ga", 0.9862, 0.9858, 0.4161], ["Ga", 0.2665, 0.2801, 0.4341], ["Ga", 0.0045, 0.514, 0.4228], ["Ga", 0.2101, 0.7208, 0.4353], ["Ga", 0.511, 0.0067, 0.4259], ["Ga", 0.828, 0.2835, 0.4327], ["Ga", 0.4745, 0.4685, 0.4145], ["Ga", 0.7659, 0.7925, 0.4247], ["As", 0.1304, 0.3756, 0.385], ["As", 0.3767, 0.1354, 0.3887], ["As", 0.1394, 0.8717, 0.3851], ["As", 0.3679, 0.6332, 0.3873], ["As", 0.6446, 0.3668, 0.389], ["As", 0.8768, 0.1351, 0.3808], ["As", 0.6177, 0.876, 0.3809], ["As", 0.8658, 0.6337, 0.3846], ["Ga", 0.0079, 0.2556, 0.3411], ["Ga", 0.2593, 0.0042, 0.3442], ["Ga", 0.0007, 0.7524, 0.344], ["Ga", 0.251, 0.5014, 0.3428], ["Ga", 0.5061, 0.2513, 0.3446], ["Ga", 0.7477, 0.003, 0.3412], ["Ga", 0.4955, 0.7457, 0.3416], ["Ga", 0.7506, 0.5013, 0.3437], ["As", 0.125, 0.125, 0.2996], ["As", 0.375, 0.375, 0.2996], ["As", 0.125, 0.625, 0.2996], ["As", 0.375, 0.875, 0.2996], ["As", 0.625, 0.125, 0.2996], ["As", 0.875, 0.375, 0.2996], ["As", 0.625, 0.625, 0.2996], ["As", 0.875, 0.875, 0.2996], ["Ga", 0.0, 0.0, 0.2568], ["Ga", 0.25, 0.25, 0.2568], ["Ga", 0.0, 0.5, 0.2568], ["Ga", 0.25, 0.75, 0.2568], ["Ga", 0.5, 0.0, 0.2568], ["Ga", 0.75, 0.25, 0.2568], ["Ga", 0.5, 0.5, 0.2568], ["Ga", 0.75, 0.75, 0.2568], ["As", 0.125, 0.375, 0.214], ["As", 0.375, 0.125, 0.214], ["As", 0.125, 0.875, 0.214], ["As", 0.375, 0.625, 0.214], ["As", 0.625, 0.375, 0.214], ["As", 0.875, 0.125, 0.214], ["As", 0.625, 0.875, 0.214], ["As", 0.875, 0.625, 0.214], ["Ga", 0.0, 0.25, 0.1712], ["Ga", 0.25, 0.0, 0.1712], ["Ga", 0.0, 0.75, 0.1712], ["Ga", 0.25, 0.5, 0.1712], ["Ga", 0.5, 0.25, 0.1712], ["Ga", 0.75, 0.0, 0.1712], ["Ga", 0.5, 0.75, 0.1712], ["Ga", 0.75, 0.5, 0.1712], ["As", 0.125, 0.125, 0.1284], ["As", 0.375, 0.375, 0.1284], ["As", 0.125, 0.625, 0.1284], ["As", 0.375, 0.875, 0.1284], ["As", 0.625, 0.125, 0.1284], ["As", 0.875, 0.375, 0.1284], ["As", 0.625, 0.625, 0.1284], ["As", 0.875, 0.875, 0.1284], ["Ga", 0.9952, 0.0004, 0.0864], ["Ga", 0.2583, 0.2431, 0.0851], ["Ga", 0.0052, 0.4913, 0.0845], ["Ga", 0.2497, 0.7511, 0.0868], ["Ga", 0.5027, 0.9965, 0.0825], ["Ga", 0.748, 0.254, 0.0846], ["Ga", 0.5051, 0.496, 0.0843], ["Ga", 0.753, 0.7495, 0.0851], ["As", 0.1312, 0.3605, 0.0422], ["As", 0.3914, 0.1353, 0.0382], ["As", 0.1191, 0.8705, 0.0454], ["As", 0.3753, 0.6294, 0.0444], ["As", 0.6162, 0.3628, 0.04], ["As", 0.8724, 0.124, 0.0435], ["As", 0.6315, 0.8695, 0.0401], ["As", 0.8711, 0.6121, 0.0438], ["Ga", 0.0211, 0.2127, 0.9991], ["Ga", 0.2246, 0.0299, 0.013], ["Ga", 0.9913, 0.7422, 0.0037], ["Ga", 0.2684, 0.4852, 0.0046], ["Ga", 0.5155, 0.2412, 0.9734], ["Ga", 0.7244, 0.0337, 0.9985], ["Ga", 0.5091, 0.7304, 0.9978], ["Ga", 0.7274, 0.5009, 0.998], ["Zr", 0.0157, 0.6548, 0.7949], ["O", 0.768, 0.3123, 0.8801], ["O", 0.4085, 0.2127, 0.9301], ["O", 0.979, 0.6345, 0.6337], ["O", 0.5082, 0.8464, 0.6126], ["Zr", 0.0688, 0.9742, 0.6342], ["O", 0.4604, 0.5463, 0.782], ["O", 0.3274, 0.6826, 0.7291], ["P", 0.7001, 0.2145, 0.6588], ["O", 0.8607, 0.8043, 0.9775], ["P", 0.7706, 0.5002, 0.7654], ["O", 0.6338, 0.1239, 0.7879], ["Zr", 0.5652, 0.8742, 0.9034], ["O", 0.397, 0.4339, 0.9738], ["O", 0.2365, 0.2084, 0.7196], ["O", 0.0832, 0.7338, 0.9588], ["O", 0.3609, 0.4661, 0.5359], ["O", 0.2775, 0.4694, 0.7205], ["O", 0.2177, 0.509, 0.5934], ["O", 0.8139, 0.8193, 0.6042], ["P", 0.6959, 0.9683, 0.4882], ["O", 0.0359, 0.1817, 0.6818], ["P", 0.5017, 0.4825, 0.948], ["Zr", 0.8814, 0.371, 0.9198], ["O", 0.8651, 0.569, 0.7897], ["O", 0.2307, 0.2981, 0.5652], ["O", 0.9394, 0.8677, 0.9106], ["O", 0.4154, 0.9379, 0.4639], ["O", 0.0204, 0.8124, 0.7678], ["O", 0.7287, 0.3926, 0.7891], ["O", 0.8225, 0.743, 0.7212], ["O", 0.5577, 0.425, 0.8447], ["O", 0.9882, 0.7436, 0.8493], ["O", 0.8937, 0.0211, 0.6169], ["O", 0.7266, 0.6005, 0.656], ["Zr", 0.9321, 0.2965, 0.7256], ["O", 0.2923, 0.6872, 0.9365], ["O", 0.4663, 0.531, 0.9079], ["Zr", 0.3998, 0.4959, 0.8447], ["O", 0.0074, 0.0666, 0.464], ["O", 0.2174, 0.2828, 0.6509], ["O", 0.6741, 0.5857, 0.7533], ["O", 0.8422, 0.1562, 0.8189], ["O", 0.4212, 0.0946, 0.767], ["O", 0.533, 0.273, 0.7449], ["O", 0.9642, 0.8728, 0.6775], ["P", 0.2284, 0.5954, 0.7207], ["O", 0.6634, 0.9714, 0.8612], ["O", 0.8245, 0.004, 0.5046], ["O", 0.1499, 0.9836, 0.6924], ["O", 0.9012, 0.8642, 0.4322], ["Zr", 0.3302, 0.1902, 0.6112], ["O", 0.1293, 0.6022, 0.7519], ["O", 0.1775, 0.9921, 0.7755], ["O", 0.2331, 0.9826, 0.5059], ["O", 0.1067, 0.9225, 0.8699], ["O", 0.3919, 0.9309, 0.7018], ["Zr", 0.7502, 0.9882, 0.8145], ["O", 0.3415, 0.3699, 0.8064], ["O", 0.1074, 0.6092, 0.4482], ["O", 0.6839, 0.0049, 0.5913], ["O", 0.3267, 0.6656, 0.8332], ["P", 0.4284, 0.1408, 0.8916], ["O", 0.5036, 0.7392, 0.6735], ["O", 0.998, 0.1285, 0.5332], ["O", 0.3122, 0.1362, 0.8662], ["O", 0.5818, 0.0804, 0.7143], ["O", 0.1276, 0.1063, 0.9808], ["Zr", 0.0048, 0.9427, 0.7318], ["P", 0.7795, 0.9465, 0.6166], ["P", 0.7497, 0.8326, 0.7444], ["O", 0.3903, 0.3741, 0.4444], ["O", 0.1572, 0.529, 0.9672], ["P", 0.4006, 0.7772, 0.8279], ["O", 0.0298, 0.4068, 0.887], ["O", 0.7351, 0.8158, 0.7904], ["O", 0.111, 0.8284, 0.609], ["P", 0.1466, 0.26, 0.6884], ["O", 0.4633, 0.7843, 0.787], ["O", 0.3265, 0.8896, 0.8331], ["Zr", 0.4079, 0.4029, 0.7543], ["O", 0.5751, 0.5782, 0.9742], ["O", 0.8427, 0.2098, 0.4834], ["O", 0.9336, 0.2541, 0.9563], ["O", 0.2117, 0.2219, 0.4812], ["O", 0.5059, 0.5117, 0.7032], ["O", 0.3937, 0.3652, 0.6051], ["O", 0.5266, 0.1908, 0.865], ["O", 0.7316, 0.7938, 0.9153], ["O", 0.7851, 0.9869, 0.9471], ["Zr", 0.5883, 0.5085, 0.6522], ["P", 0.9846, 0.8671, 0.8659], ["O", 0.3227, 0.7329, 0.6252], ["O", 0.4015, 0.8735, 0.5367], ["Zr", 0.2818, 0.033, 0.7304], ["P", 0.1715, 0.6436, 0.942], ["Zr", 0.1505, 0.6565, 0.6218], ["O", 0.1822, 0.0851, 0.6017], ["O", 0.7956, 0.2317, 0.6905], ["P", 0.305, 0.4197, 0.5724], ["O", 0.8372, 0.4492, 0.7278], ["O", 0.9084, 0.9445, 0.8396], ["P", 0.3319, 0.893, 0.4974], ["P", 0.1243, 0.4934, 0.8734], ["O", 0.9002, 0.4155, 0.4464], ["O", 0.0836, 0.3699, 0.7067], ["O", 0.6997, 0.8379, 0.4765], ["Zr", 0.1914, 0.143, 0.5311], ["O", 0.4614, 0.0695, 0.6304], ["O", 0.6599, 0.0464, 0.4516], ["O", 0.5035, 0.8204, 0.9545], ["O", 0.3804, 0.1154, 0.5566], ["Zr", 0.657, 0.2924, 0.8373], ["O", 0.5059, 0.6169, 0.611], ["O", 0.0994, 0.5331, 0.8305], ["O", 0.8127, 0.9555, 0.7433], ["O", 0.1751, 0.6216, 0.6795], ["O", 0.9687, 0.122, 0.7575], ["O", 0.1079, 0.6079, 0.9002], ["Zr", 0.8547, 0.7274, 0.6569], ["P", 0.9641, 0.183, 0.8009], ["O", 0.2481, 0.4477, 0.8784], ["Zr", 0.5016, 0.9897, 0.5711], ["O", 0.0674, 0.1458, 0.8269], ["P", 0.9205, 0.1068, 0.4964], ["Zr", 0.5094, 0.6715, 0.7401], ["O", 0.5852, 0.3747, 0.9464], ["P", 0.5424, 0.1403, 0.7538], ["O", 0.6467, 0.3343, 0.647], ["O", 0.4547, 0.0126, 0.9029], ["Zr", 0.2088, 0.0247, 0.8352], ["O", 0.6145, 0.121, 0.9748], ["P", 0.4537, 0.7292, 0.6296], ["O", 0.7258, 0.9254, 0.6596], ["O", 0.6069, 0.9925, 0.5208], ["O", 0.6228, 0.8353, 0.7266], ["O", 0.4966, 0.7719, 0.8609], ["O", 0.9686, 0.3123, 0.7869], ["O", 0.8161, 0.4947, 0.9533], ["P", 0.825, 0.8615, 0.9381], ["O", 0.2772, 0.777, 0.4824], ["Zr", 0.54, 0.942, 0.6738]]}, "structure_after_r2scan": {"lattice_angstrom": [[11.336, 0.0, 0.0], [0.0, 11.336, 0.0], [0.0, 0.0, 33.11]], "sites_fractional": [["Ga", 0.9848, 0.9823, 0.4188], ["Ga", 0.2676, 0.2745, 0.4357], ["Ga", 0.003, 0.5112, 0.4246], ["Ga", 0.2123, 0.7134, 0.4337], ["Ga", 0.5083, 0.005, 0.4261], ["Ga", 0.8225, 0.2827, 0.4335], ["Ga", 0.4726, 0.4647, 0.4164], ["Ga", 0.7624, 0.7916, 0.4275], ["As", 0.1301, 0.3716, 0.386], ["As", 0.3764, 0.1334, 0.3882], ["As", 0.1377, 0.8708, 0.3863], ["As", 0.3685, 0.628, 0.3871], ["As", 0.6434, 0.3674, 0.3897], ["As", 0.8763, 0.1324, 0.3823], ["As", 0.6167, 0.8737, 0.3815], ["As", 0.865, 0.6345, 0.3854], ["Ga", 0.0056, 0.2535, 0.3419], ["Ga", 0.2564, 0.0029, 0.3443], ["Ga", 0.0008, 0.7524, 0.3444], ["Ga", 0.2491, 0.4984, 0.3432], ["Ga", 0.5059, 0.2517, 0.3448], ["Ga", 0.7478, 0.002, 0.3423], ["Ga", 0.4945, 0.7444, 0.3417], ["Ga", 0.75, 0.5015, 0.344], ["As", 0.125, 0.125, 0.2996], ["As", 0.375, 0.375, 0.2996], ["As", 0.125, 0.625, 0.2996], ["As", 0.375, 0.875, 0.2996], ["As", 0.625, 0.125, 0.2996], ["As", 0.875, 0.375, 0.2996], ["As", 0.625, 0.625, 0.2996], ["As", 0.875, 0.875, 0.2996], ["Ga", 0.0, 0.0, 0.2568], ["Ga", 0.25, 0.25, 0.2568], ["Ga", 0.0, 0.5, 0.2568], ["Ga", 0.25, 0.75, 0.2568], ["Ga", 0.5, 0.0, 0.2568], ["Ga", 0.75, 0.25, 0.2568], ["Ga", 0.5, 0.5, 0.2568], ["Ga", 0.75, 0.75, 0.2568], ["As", 0.125, 0.375, 0.214], ["As", 0.375, 0.125, 0.214], ["As", 0.125, 0.875, 0.214], ["As", 0.375, 0.625, 0.214], ["As", 0.625, 0.375, 0.214], ["As", 0.875, 0.125, 0.214], ["As", 0.625, 0.875, 0.214], ["As", 0.875, 0.625, 0.214], ["Ga", 0.0, 0.25, 0.1712], ["Ga", 0.25, 0.0, 0.1712], ["Ga", 0.0, 0.75, 0.1712], ["Ga", 0.25, 0.5, 0.1712], ["Ga", 0.5, 0.25, 0.1712], ["Ga", 0.75, 0.0, 0.1712], ["Ga", 0.5, 0.75, 0.1712], ["Ga", 0.75, 0.5, 0.1712], ["As", 0.125, 0.125, 0.1284], ["As", 0.375, 0.375, 0.1284], ["As", 0.125, 0.625, 0.1284], ["As", 0.375, 0.875, 0.1284], ["As", 0.625, 0.125, 0.1284], ["As", 0.875, 0.375, 0.1284], ["As", 0.625, 0.625, 0.1284], ["As", 0.875, 0.875, 0.1284], ["Ga", 0.9906, 0.0041, 0.0853], ["Ga", 0.2531, 0.2473, 0.0852], ["Ga", 0.9999, 0.4959, 0.0857], ["Ga", 0.2463, 0.7541, 0.0863], ["Ga", 0.5028, 0.9966, 0.0839], ["Ga", 0.7478, 0.2545, 0.0846], ["Ga", 0.5036, 0.4982, 0.0839], ["Ga", 0.7489, 0.7532, 0.0852], ["As", 0.115, 0.3591, 0.0434], ["As", 0.3847, 0.1328, 0.0397], ["As", 0.1144, 0.8723, 0.0437], ["As", 0.3702, 0.6309, 0.0439], ["As", 0.6113, 0.3595, 0.0406], ["As", 0.8647, 0.1245, 0.0404], ["As", 0.6188, 0.8659, 0.0417], ["As", 0.8661, 0.6129, 0.044], ["Ga", 0.0111, 0.2188, 0.9959], ["Ga", 0.216, 0.0353, 0.0121], ["Ga", 0.9859, 0.742, 0.0032], ["Ga", 0.2553, 0.4788, 0.0092], ["Ga", 0.4923, 0.2176, 0.9764], ["Ga", 0.7063, 0.0226, 0.0014], ["Ga", 0.444, 0.7048, 0.9791], ["Ga", 0.7202, 0.4995, 0.9996], ["Zr", 0.9781, 0.6692, 0.7915], ["O", 0.7615, 0.3176, 0.8796], ["O", 0.3702, 0.2056, 0.9365], ["O", 0.9807, 0.6083, 0.6496], ["O", 0.4952, 0.8283, 0.6147], ["Zr", 0.0636, 0.9493, 0.6347], ["O", 0.4454, 0.5549, 0.7875], ["O", 0.3016, 0.6777, 0.738], ["P", 0.6933, 0.2185, 0.6578], ["O", 0.8517, 0.7807, 0.9734], ["P", 0.744, 0.497, 0.7689], ["O", 0.6221, 0.1258, 0.7853], ["Zr", 0.579, 0.9239, 0.9135], ["O", 0.3843, 0.4069, 0.9845], ["O", 0.2237, 0.1905, 0.7203], ["O", 0.0821, 0.7248, 0.9584], ["O", 0.333, 0.4454, 0.5369], ["O", 0.249, 0.4626, 0.7463], ["O", 0.1958, 0.4791, 0.5966], ["O", 0.814, 0.7907, 0.6114], ["P", 0.6879, 0.9707, 0.4893], ["O", 0.02, 0.1553, 0.6862], ["P", 0.4733, 0.4548, 0.9522], ["Zr", 0.8753, 0.3926, 0.9158], ["O", 0.8377, 0.5585, 0.7954], ["O", 0.2094, 0.2722, 0.5658], ["O", 0.935, 0.8741, 0.912], ["O", 0.4102, 0.9434, 0.4652], ["O", 0.0104, 0.8324, 0.773], ["O", 0.6856, 0.3933, 0.7907], ["O", 0.8267, 0.734, 0.7327], ["O", 0.5756, 0.469, 0.8612], ["O", 0.9497, 0.7427, 0.85], ["O", 0.888, 0.9964, 0.6175], ["O", 0.7211, 0.5992, 0.6665], ["Zr", 0.9196, 0.2958, 0.7274], ["O", 0.3009, 0.7057, 0.9484], ["O", 0.4091, 0.4953, 0.915], ["Zr", 0.4094, 0.5033, 0.8497], ["O", 0.0047, 0.0633, 0.4675], ["O", 0.1971, 0.2507, 0.6504], ["O", 0.6547, 0.5875, 0.7544], ["O", 0.8322, 0.1627, 0.8202], ["O", 0.4146, 0.0954, 0.7636], ["O", 0.5238, 0.2685, 0.7366], ["O", 0.958, 0.8659, 0.6824], ["P", 0.2093, 0.5822, 0.7286], ["O", 0.6632, 0.0229, 0.8682], ["O", 0.8166, 0.0031, 0.5059], ["O", 0.1523, 0.9667, 0.6917], ["O", 0.8955, 0.8654, 0.4365], ["Zr", 0.3164, 0.1649, 0.6113], ["O", 0.0862, 0.613, 0.7449], ["O", 0.1705, 0.9973, 0.7756], ["O", 0.2263, 0.962, 0.5075], ["O", 0.0959, 0.9074, 0.866], ["O", 0.3992, 0.9059, 0.7079], ["Zr", 0.7347, 0.0044, 0.8185], ["O", 0.4219, 0.3494, 0.8148], ["O", 0.1052, 0.6086, 0.449], ["O", 0.6777, 0.9692, 0.5931], ["O", 0.3628, 0.6815, 0.8489], ["P", 0.3982, 0.1473, 0.8958], ["O", 0.4931, 0.7156, 0.6753], ["O", 0.986, 0.1248, 0.536], ["O", 0.2877, 0.1429, 0.868], ["O", 0.5775, 0.0716, 0.7119], ["O", 0.1186, 0.1109, 0.98], ["Zr", 0.9993, 0.9547, 0.7334], ["P", 0.776, 0.92, 0.6195], ["P", 0.7454, 0.8324, 0.7491], ["O", 0.386, 0.3737, 0.4467], ["O", 0.1729, 0.5254, 0.9628], ["P", 0.4175, 0.7986, 0.8362], ["O", 0.0165, 0.4648, 0.8841], ["O", 0.7259, 0.8283, 0.795], ["O", 0.099, 0.7954, 0.6149], ["P", 0.1316, 0.234, 0.6892], ["O", 0.4667, 0.7916, 0.7927], ["O", 0.3249, 0.8988, 0.8357], ["Zr", 0.4138, 0.4021, 0.7587], ["O", 0.541, 0.5641, 0.9709], ["O", 0.8381, 0.2089, 0.4844], ["O", 0.9408, 0.2824, 0.9524], ["O", 0.2111, 0.2057, 0.4809], ["O", 0.4818, 0.5059, 0.7098], ["O", 0.3728, 0.3386, 0.6047], ["O", 0.4996, 0.2111, 0.8746], ["O", 0.7279, 0.7918, 0.9079], ["O", 0.7618, 0.9661, 0.9489], ["Zr", 0.5807, 0.513, 0.6611], ["P", 0.9673, 0.8664, 0.8655], ["O", 0.3137, 0.7079, 0.6264], ["O", 0.4036, 0.8587, 0.5356], ["Zr", 0.2806, 0.0164, 0.7305], ["P", 0.1819, 0.6469, 0.9433], ["Zr", 0.1453, 0.6242, 0.6284], ["O", 0.173, 0.0551, 0.6009], ["O", 0.7843, 0.227, 0.6914], ["P", 0.2822, 0.3937, 0.5733], ["O", 0.8146, 0.4412, 0.7327], ["O", 0.8941, 0.9537, 0.8422], ["P", 0.3318, 0.8827, 0.4967], ["P", 0.1244, 0.5257, 0.8667], ["O", 0.8979, 0.4132, 0.4475], ["O", 0.0733, 0.3508, 0.7049], ["O", 0.6886, 0.8399, 0.4785], ["Zr", 0.177, 0.1243, 0.5293], ["O", 0.4512, 0.0496, 0.6323], ["O", 0.6542, 0.0484, 0.4527], ["O", 0.5156, 0.8281, 0.9576], ["O", 0.3749, 0.096, 0.5579], ["Zr", 0.6232, 0.3148, 0.8449], ["O", 0.5029, 0.5991, 0.6133], ["O", 0.0986, 0.5828, 0.826], ["O", 0.8071, 0.9536, 0.7431], ["O", 0.2017, 0.5705, 0.6826], ["O", 0.9565, 0.1278, 0.7598], ["O", 0.1562, 0.633, 0.8966], ["Zr", 0.8582, 0.7137, 0.6667], ["P", 0.9535, 0.1889, 0.8031], ["O", 0.2322, 0.4491, 0.8626], ["Zr", 0.4964, 0.9722, 0.5713], ["O", 0.0566, 0.1492, 0.8286], ["P", 0.9127, 0.1051, 0.4981], ["Zr", 0.4876, 0.6788, 0.7454], ["O", 0.5608, 0.3523, 0.9485], ["P", 0.536, 0.1397, 0.7499], ["O", 0.6378, 0.3401, 0.6507], ["O", 0.4308, 0.019, 0.9045], ["Zr", 0.1963, 0.0224, 0.8356], ["O", 0.594, 0.0952, 0.9706], ["P", 0.4446, 0.7101, 0.631], ["O", 0.7216, 0.9098, 0.6628], ["O", 0.6007, 0.0001, 0.5223], ["O", 0.6227, 0.8237, 0.7284], ["O", 0.5176, 0.8275, 0.8652], ["O", 0.9582, 0.3181, 0.7885], ["O", 0.7932, 0.498, 0.952], ["P", 0.8161, 0.847, 0.9357], ["O", 0.2873, 0.7654, 0.4799], ["Zr", 0.537, 0.9293, 0.6746]]}, "definitions": "The barrier for holes is the channel's valence edge less the insulator's, and that for electrons is the insulator's conduction edge less the channel's. By our own rule, the glass's valence edge passes over one filled level for every 20 anions, which in oxides usually puts it 0.2 to 0.7 eV under the highest, and with nitrogen can put it further. Its conduction edge passes over up to as many empty levels that are spread over fewer than ten atoms.", "run_times": ["r²SCAN and HSE06 on the channel's crystal in our DFT code (8 atoms): 46 s on 16 vCPUs (Intel Xeon).", "melt, quench and vibrations of the glass with PET-MAD, 6 runs (104 atoms): 822 to 900 s each on 4 vCPUs (Intel Xeon).", "r²SCAN relaxation of the glass in our DFT code, 6 runs (104 atoms): 122 to 902 s each on 16 vCPUs (AMD EPYC, Intel Xeon).", "levels of the glass in our DFT code, once with HSE06 and twice with dielectric-dependent PBE0, 6 runs (104 atoms): 188 to 591 s each on 16 vCPUs (AMD EPYC, Intel Xeon).", "melt and quench of the insulator on the channel with PET-MAD, 10 runs (230 atoms): 764 to 1,260 s each on 16 vCPUs (AMD EPYC).", "r²SCAN relaxation of the stack in our DFT code, 10 runs (230 atoms): 311 to 726 s each on 16 vCPUs (AMD EPYC, Intel Xeon)."]}